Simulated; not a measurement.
{"formula": "Pb2VO2(SeO3)2Cl", "space_group": "P2_1", "property": "the gap in a hybrid made for molecules, with unscreened exchange at long range", "method": {"name": "a long-range corrected hybrid, starting from the crystal as relaxed in r²SCAN", "program": "dft", "settings": {"hybrid": "CAM-B3LYP"}, "run_in": "CAM-B3LYP", "as_run": ["The DFT code calculated the crystal as relaxed in r²SCAN, with no atom moved, in CAM-B3LYP, which has 19% exact exchange at short range and 65% at long range, with parameters fitted to molecules."], "in_general": "CAM-B3LYP (Yanai et al., 2004) and LC-ωPBE (Vydrov and Scuseria, 2006) lack a crystal's screening. Spin–orbit coupling and zero-point motion are left out. Allowing for those, in our tests CAM-B3LYP's gaps were 1 to 3 eV too wide in semiconductors and main-group oxides, and LC-ωPBE's 4 to 5, reaching 5 and 7 with partly filled d shells. CAM-B3LYP was within about 1 eV in alkali halides and alkaline-earth fluorides. The DFT code gives the levels and the moments. Our own scripts find the band edges, taking levels between the k-mesh's points from a like hybrid of shorter range.", "caveats": ["Spin–orbit coupling, which is left out, may narrow this gap. In our tests on 186 insulators with lead, pooled over methods from PBE and r²SCAN to hybrids and G₀W₀, it took 0.3 eV off the gap in the median, and up to 1.4."]}, "notes": ["The DFT code calculated the crystal as relaxed in r²SCAN, with no atom moved, in CAM-B3LYP, which has 19% exact exchange at short range and 65% at long range, with parameters fitted to molecules."], "structure": {"cell": {"a": 8.404, "b": 5.297, "c": 10.774, "beta": 112.11}, "sites": [["Pb", "2a", 0.1771, 0, 0.1862], ["Pb", "2a", 0.2982, 0.4585, 0.5028], ["V", "2a", 0.3517, 0.4724, 0.94], ["Se", "2a", 0.1265, 0.963, 0.8052], ["Se", "2a", 0.4897, 0.4534, 0.2737], ["Cl", "2a", 0.1212, 0.9408, 0.4424], ["O", "2a", 0.0864, 0.4136, 0.2555], ["O", "2a", 0.1352, 0.2333, 0.8939], ["O", "2a", 0.1843, 0.7366, 0.934], ["O", "2a", 0.3268, 0.3848, 0.127], ["O", "2a", 0.3341, 0.5108, 0.7862], ["O", "2a", 0.4188, 0.709, 0.334], ["O", "2a", 0.4409, 0.2278, 0.3698], ["O", "2a", 0.4734, 0.1547, 0.969]], "relaxed_in": "r²SCAN", "starting_structure": "a measured one from the Crystallography Open Database"}, "values": {"band_gap_by_CAM-B3LYP_in_eV": 5.37}, "notes_on_the_results": {"notes": ["Band gap (CAM-B3LYP): 5.37 eV, indirect, from a point near k = (0, 0.36, 0.5) to Γ. The least direct gap is 5.55 eV, at the zone-boundary point k = (0, 0, 0.5). Spin–orbit coupling, which is left out, may narrow this gap. In our tests on 186 insulators with lead, pooled over methods from PBE and r²SCAN to hybrids and G₀W₀, it took 0.3 eV off the gap in the median, and up to 1.4. r²SCAN's own gap is 1.60 eV, and its least direct gap is 1.69 eV. Here k is in the reciprocal axes of the conventional cell."]}, "run_times": {"this_calculation": ["CAM-B3LYP single point (28 atoms, 30 k-points): 3.9 min on 16 vCPUs (AMD EPYC).", "The DFT code, double-range-separated hybrid single point with band energies (28 atoms, 30 k-points, bands at 7 k-points): 7.9 min on 16 vCPUs (AMD EPYC).", "Together these used 3.2 vCPU-hours."]}}